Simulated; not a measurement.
{"formula": "LaBiO2Te", "space_group": "I4mm", "property": "lattice thermal conductivity", "of": {"temperature_K": 300}, "method": {"name": "the phonons' Boltzmann equation with three-phonon, four-phonon and isotope scattering, and wave-like tunnelling between branches, on forces from r²SCAN", "program": "The DFT code, phono3py 4.13 and FourPhonon 1.3, with our own scripts for the force constants", "known_error": "In our test of r²SCAN near 300 K on 7 crystals with such strongly damped phonons, it was typically a factor of 1.4 from the measured value, and mostly too low."}, "notes": ["The crystal is taken as perfectly ordered, and any mixing of its elements on one kind of site, as in a solid solution, would usually lower the conductivity, and greatly if their masses differ widely.", "The conductivity is a mean over directions, for the perfect lattice as it is at 0 K, whether or not that survives to this temperature.", "The force constants were fitted to the forces in 138 randomly displaced supercells, with Born charges found by perturbation theory with r²SCAN.", "The strongest bonds set the cubic forces' share, which says little of a loosely held atom.", "The carriers' medians are weighted by the heat that each mode carries, and that of the free path needn't be the product of the other two. These medians follow whichever modes still carry the heat, so more scattering can raise them.", "The carriers' speed along a direction is only its part that way, and the figures that name no direction are of the mean.", "Branches are counted from the lowest at each wavevector.", "The phonons' mesh has 2,890 wavevectors, and a listed mode's share of the heat is that of all its equivalent wavevectors together. The modes nearest Γ also stand for the longer waves that the mesh misses, so their shares, and those of the lowest frequencies, depend on the mesh. The four-phonon rates are sampled at random, so the lifetime and share of a mode that is scattered mostly that way can be far off.", "Tunnelling between branches is in the conductivity, and is left out of the shares of the heat and of the medians.", "Wavevectors q are in the reciprocal axes of the conventional cell.", "The vibrations are calculated without spin–orbit coupling, which can shift them with such heavy atoms.", "The remaining notes are on the crystal's structure and ground state.", "Without spin–orbit coupling, the gap in r²SCAN of a compound of Pb, Bi or Po can be far wider than the real one, as it is in PbTe and Bi₂Te₃.", "With spin–orbit coupling a gap in r²SCAN is usually too narrow, so it needn't be nearer the real one than the gap without."], "caution": "Some of these results are doubtful; see the notes after them.", "values": {"conductivity_W_per_m_K": 1.8, "conductivity_by_axis_W_per_m_K": {"a": 2.3, "b": 2.3, "c": 0.68}, "isotopically_pure_conductivity_W_per_m_K": 1.8, "conductivity_in_100_nm_grains_W_per_m_K": 1.7, "conductivity_by_axis_within_one_100_nm_grain_W_per_m_K": {"a": 2.2, "b": 2.2, "c": 0.61}, "frequency_below_which_heat_is_carried_in_100_nm_grains_cm-1": {"50%": 62, "90%": 343}, "percent_of_heat_by_the_lowest_three_branches_in_100_nm_grains": 55, "lattice_thermal_diffusivity_mm2_per_s": 1.0, "isochoric_heat_capacity_MJ_per_m3_K": 1.76, "heat_carriers": {"median_free_path_nm": 4.3, "median_speed_km_per_s": 1.8, "median_lifetime_ps": 2.5, "percent_of_heat_capacity_that_carries_half_the_heat": 7.8}, "heat_carriers_along_the_best_direction": {"median_speed_km_per_s": 1.4, "median_lifetime_ps": 2.3, "percent_of_heat_capacity_that_carries_half_the_heat": 5.8}, "heat_carriers_along_the_worst_direction": {"median_speed_km_per_s": 1.3, "median_lifetime_ps": 4.9, "percent_of_heat_capacity_that_carries_half_the_heat": 0.76}, "frequency_below_which_heat_is_carried_cm-1": {"50%": 60, "90%": 334}, "percent_of_heat_by_frequency_cm-1": {"0 to 50": 38, "50 to 100": 34, "100 to 150": 10, "150 to 200": 2, "200 to 250": 0, "250 to 300": 3, "300 to 350": 4, "350 to 400": 4, "over 400": 5}, "percent_of_heat_by_branch": {"1": 19, "2": 26, "3": 13, "4": 7, "5": 5, "6": 2, "7 to 15": 28}, "modes_that_carry_the_most_heat": [{"branch": 2, "at": "q = (1/17, 1/17, 1/5)", "equivalent_wavevectors": 8, "frequency_cm-1": 17, "speed_km_per_s": 2.1, "lifetime_ps": 27, "percent_of_heat": 1.4}, {"branch": 2, "at": "q = (2/17, 1/17, 2/5)", "equivalent_wavevectors": 16, "frequency_cm-1": 31, "speed_km_per_s": 2.0, "lifetime_ps": 17, "percent_of_heat": 1.2}, {"branch": 2, "at": "q = (1/17, 1/17, 0)", "equivalent_wavevectors": 4, "frequency_cm-1": 17, "speed_km_per_s": 2.4, "lifetime_ps": 22, "percent_of_heat": 0.8}, {"branch": 3, "at": "q = (2/17, 1/17, 1/5)", "equivalent_wavevectors": 16, "frequency_cm-1": 46, "speed_km_per_s": 3.3, "lifetime_ps": 3.6, "percent_of_heat": 0.8}, {"branch": 3, "at": "q = (1/17, 0, 0)", "equivalent_wavevectors": 4, "frequency_cm-1": 21, "speed_km_per_s": 4.2, "lifetime_ps": 5.9, "percent_of_heat": 0.8}, {"branch": 2, "at": "q = (2/17, 1/17, 1/5)", "equivalent_wavevectors": 16, "frequency_cm-1": 25, "speed_km_per_s": 2.1, "lifetime_ps": 8.2, "percent_of_heat": 0.7}, {"branch": 2, "at": "q = (2/17, 0, 2/5)", "equivalent_wavevectors": 8, "frequency_cm-1": 29, "speed_km_per_s": 2.0, "lifetime_ps": 17, "percent_of_heat": 0.6}, {"branch": 2, "at": "q = (1/17, 1/17, 2/5)", "equivalent_wavevectors": 8, "frequency_cm-1": 25, "speed_km_per_s": 2.2, "lifetime_ps": 12, "percent_of_heat": 0.6}], "heat_capacity_weighted_anharmonic_linewidth_percent_of_frequency": 5.9, "cubic_forces_at_classical_thermal_displacements_percent_of_harmonic": 18, "four_phonon_percent_of_heat_carrying_phonons_scattering": 18, "tunnelling_percent_of_conductivity": 11}, "structure": {"cell": {"a": 4.068, "c": 12.886}, "sites": [["La", "2a", 0, 0, 0], ["Bi", "2a", 0, 0, 0.3128], ["O", "4b", 0, 0.5, 0.4005], ["Te", "2a", 0, 0, 0.6516]], "relaxed_in": "r²SCAN", "starting_structure": "a calculated one from the Open Quantum Materials Database"}, "ground_state": {"method": "r²SCAN", "program": "dft", "energy_above_hull_meV_per_atom": 51, "magnetic_order": "none"}, "notes_on_the_results": {"notes": ["The conductivity would be 32% higher without four-phonon scattering, and 14% lower in the relaxation-time approximation.", "Our own correction for the longest sound waves, which phono3py's mesh samples poorly, gives 2% of the conductivity.", "The grains' walls are taken to scatter every phonon. The conductivity in grains includes 0.19 W/(m K) of tunnelling, which was calculated again with the walls' scattering added to the modes' widths. The values by axis within one grain include tunnelling.", "Tunnelling isn't calculated again for the mean values without four-phonon scattering and with one isotope of each element, but is held at 0.19 W/(m K).", "By the fitted force constants, the lowest optical mode at Γ is 42 cm⁻¹, moving the atoms mostly perpendicular to c, with 50% of its kinetic energy on Bi and 46% on Te; and the lowest mode of the waves that double the cell, at the zone-boundary point q = (0, 0, 1), is 5 cm⁻¹, moving the atoms mostly perpendicular to c, with 73% of its kinetic energy on Bi and 16% on La. Under 40 cm⁻¹ the fit can be off by tens of cm⁻¹, and can hide a weak instability. A mode can be low because its atoms are heavy, so these shares needn't show which atom is held most loosely.", "At 300 K its phonons are strongly damped. Heat then also shifts their frequencies, which is left out, and can change the value by a third or more.", "In its harmonic spectrum, by frozen waves, a mode at Γ or on the zone's boundary is too soft, beside the calculation's noise, to be sure of its frequency or that it's real."]}, "run_times": {"this_property": ["Drawing of randomly displaced supercells: 1 s on 4 vCPUs (Intel Xeon).", "r²SCAN single point, 138 runs: from 11 s (20 atoms, 12 k-points) to 33 s (30 atoms, 12 k-points) on 4 vCPUs (AMD EPYC), summing to 48 min.", "r²SCAN single point, 4 runs (30 atoms): from 14 s to 21 s (both of those: 36 k-points) on 16 vCPUs (AMD EPYC), summing to 68 s.", "r²SCAN DFPT permittivity and Born charges with their ground state (5 atoms, 243 k-points, 1,125-point k-mesh for the density and further k-points of its own for the field's response): 88 s on 4 vCPUs (AMD EPYC).", "phono3py and FourPhonon, phonon Boltzmann transport with three-phonon scattering and randomly sampled four-phonon processes, after a fit of force constants to given forces (5 atoms, 2,890 three-phonon q-points): 2.4 min on 16 vCPUs (AMD EPYC).", "Together these used 4.2 vCPU-hours."]}}